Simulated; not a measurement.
{"formula": "TlAuSnTe2", "space_group": "P2/c", "property": "orbital make-up of the electronic states", "method": {"name": "r²SCAN+rVV10, with Löwdin's projections of the states", "program": "our DFT code", "known_error": "In our tests on 61 crystals, our DFT code and VASP agreed within 0.05 eV on a centre and 1 point on a share nine times in ten, but another choice of orbitals often changes a share by 10 to 60% of itself, and typically moves a centre by 0.1 eV, or by 0.3 for an early metal's d and 0.7 for a metal's p."}, "notes": ["Our DFT code projects the states on free atoms' orbitals, made orthogonal by Löwdin's method, and our own script averages over energy, so counts and shares are approximate.", "A shell's centre is the mean energy of the middle 80% of its filled states, over all its element's atoms, and its marks are the means around their 10% and 90% points. Its count includes its share of the bonds, so a formally empty shell has one too.", "Energies are from the Fermi level, and states are counted down to −12 eV, or −17 for Tl 6s, Tl 6p, Sn 5s, Sn 5p, Te 5s and Te 5p. A shell may have gaps between its marks, so its centre is a mean and needn't be a level. Weight in a distant band can pull a mark far out, and the centre too.", "Densities of states are of both spins, and are converged to about 5%, except beside narrow peaks and in dips. Those at the Fermi level are averaged over about 0.1 eV, so beside a steep edge they take in its tail.", "The rest of the states lies in shells that aren't named, such as most elements' outer s, or in no orbital, as between the atoms. Most metals' empty p shells aren't projected on, so their neighbours' counts and shares take in part of that weight.", "These states are calculated without spin–orbit coupling, which would split Au 5d, Sn 5p, Te 5p and Tl 6p."], "structure": {"cell": {"a": 8.156, "b": 4.915, "c": 8.822, "beta": 113.31}, "sites": [["Tl", "2e", 0, 0.3019, 0.25], ["Au", "2b", 0.5, 0.5, 0], ["Sn", "2f", 0.5, 0.8382, 0.25], ["Te", "4g", 0.236, 0.2025, 1.0142]], "relaxed_in": "r²SCAN+rVV10", "starting_structure": "a calculated one from the Alexandria database"}, "values": {"filled_shells": {"Tl 6s": {"electrons_per_atom": 1.9, "centre_eV": -5.29, "lower_mark_eV": -6.7, "upper_mark_eV": -1.5}, "Tl 6p": {"electrons_per_atom": 1.2, "centre_eV": null, "lower_mark_eV": null, "upper_mark_eV": -1.1}, "Au 5d": {"electrons_per_atom": 9.6, "centre_eV": -4.82, "lower_mark_eV": -5.9, "upper_mark_eV": -3.4}, "Sn 5s": {"electrons_per_atom": 1.8, "centre_eV": -6.78, "lower_mark_eV": -9.7, "upper_mark_eV": -1.1}, "Sn 5p": {"electrons_per_atom": 2.2, "centre_eV": -3.6, "lower_mark_eV": null, "upper_mark_eV": -1.1}, "Te 5s": {"electrons_per_atom": 1.8, "centre_eV": -11.49, "lower_mark_eV": -12.2, "upper_mark_eV": -7.4}, "Te 5p": {"electrons_per_atom": 4.3, "centre_eV": -2.83, "lower_mark_eV": -6.1, "upper_mark_eV": -1.0}}, "states_at_the_fermi_level_per_eV_per_atom": 0.073, "mean_states_per_eV_per_atom_in_ranges_from_the_fermi_level": {"−1.5 to 0 eV": 0.4, "−0.3 to 0 eV": 0.17, "0 to 0.3 eV": 0.063, "0 to 1.5 eV": 0.31}, "shares_at_the_fermi_level_percent": {"Te 5p": 45, "Sn 5s": 14, "Sn 5p": 13, "Tl 6s": 8, "Tl 6p": 7, "Au 5d": 6, "Te 5s": 2, "the rest": 4}, "states_at_the_fermi_level_per_eV_per_atom_of_its_element": {"Tl 6s": 0.03, "Tl 6p": 0.026, "Au 5d": 0.023, "Sn 5s": 0.052, "Sn 5p": 0.049, "Te 5s": 0.003, "Te 5p": 0.082}}, "ground_state": {"method": "r²SCAN+rVV10", "program": "our DFT code", "energy_above_hull_meV_per_atom": 57, "magnetic_order": "none"}, "notes_on_the_results": {"notes": ["Part of Tl 6p lies far down, among the s bands, which pull its lower mark down to −11.7 eV, and can pull its centre too, which comes out at −4.07 eV, so neither is given as a value.", "Part of Sn 5p lies far down, among the s bands, which pull its lower mark down to −8.7 eV, so that isn't given as a value.", "Within 1.5 eV of the Fermi level the density of states, per eV and atom and averaged over about 0.1 eV, is highest (0.66) at −1.30 eV. Within 1.5 eV of the Fermi level it is lowest (0.049) at +0.10 eV."]}, "run_times": {"this_property": ["Our DFT code, r²SCAN+rVV10 single point with density of states (10 atoms, 175 k-points, 1,008-point k-mesh for the density of states): 87 s on 16 vCPUs (Intel Xeon)."]}}